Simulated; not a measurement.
{"formula": "CaYAu4", "space_group": "Amm2", "property": "relaxed structure and formation energy", "method": {"name": "r²SCAN", "program": "dft", "known_error": "On alloys and other crystals with few anions or none in our tests, it missed measured formation enthalpies by 0.05 eV per atom and volumes by 1.5% on average. Its competing phases and elements may have used any of our builds. Put on one zero, their energies agreed within 0.13 meV per atom in nine of ten, but about one magnetic run in fifty ended in another state."}, "notes": ["A learned potential took the relaxation's first steps, and DFT finished it. No distortion of lower symmetry was looked for, except any that an order of spins or orbitals brings, so the crystal may be unstable against one.", "The values with spin–orbit coupling rest on a further run, with no atom moved. All the others leave it out.", "The hull is built from a list of measured and predicted phases of these elements, in the same method. Most of those were relaxed by a learned potential and then loosely by DFT, which in a few left the potential's cell as it was.", "In our tests the cohesive energies of 22 transition metals missed by 0.4 eV per atom on average, and a compound carries its elements' errors in proportion.", "The states at the Fermi level are averaged over about 0.1 eV.", "A label such as Au1 counts that element's sites, in the structure's order.", "The formation energy is relative to fcc Ca, hcp Y (ferromagnetic in r²SCAN, unlike the real metal; the moments lower that metal by about 40 meV per Y atom) and fcc Au.", "Our list of phases has no other structure of this formula, so none was compared."], "structure": {"cell": {"a": 4.821, "b": 3.803, "c": 14.036}, "sites": [["Ca", "2a", 0, 0, 0], ["Y", "2b", 0.5, 0, 0.2103], ["Au", "2a", 0, 0, 0.3305], ["Au", "2a", 0, 0, 0.6695], ["Au", "2b", 0.5, 0, 0.5419], ["Au", "2b", 0.5, 0, 0.8759]], "relaxed_in": "r²SCAN", "before_relaxation": {"source": "a calculated one from the Alexandria database", "space_group": "Amm2", "cell": {"a": 4.843, "b": 3.821, "c": 14.211}, "sites": [["Ca", "2a", 0, 0, 0], ["Y", "2b", 0.5, 0, 0.208], ["Au", "2a", 0, 0, 0.3308], ["Au", "2a", 0, 0, 0.6696], ["Au", "2b", 0.5, 0, 0.54], ["Au", "2b", 0.5, 0, 0.8733]]}}, "values": {"formation_energy_eV_per_atom": -0.732, "energy_above_hull_meV_per_atom": 109, "cohesive_energy_eV_per_atom": 4.05, "band_gap_eV": 0.0, "states_at_fermi_level_per_eV_per_atom": 0.5, "unenhanced_sommerfeld_coefficient_mJ_per_K2_per_mol_of_atoms": 1.19, "density_g_per_cm3": 11.83, "volume_Å3_per_atom": 21.44, "magnetic_order": "none", "formation_energy_with_spin_orbit_eV_per_atom": -0.725, "band_gap_with_spin_orbit_eV": 0.0, "states_at_fermi_level_with_spin_orbit_per_eV_per_atom": 0.51, "dimensions_of_bonding": 3, "is_polar": true, "nearest_neighbours_Å": {"Y–Au": 2.94, "Au–Au": 2.95, "Ca–Au": 2.97}, "neighbours": {"Ca": "10 Au (2 at 2.97, 4 at 3.05 and 4 at 3.13 Å)", "Y": "10 Au at 2.94 to 3.12 Å", "Au1": "2 Y at 2.94 Å, 6 Au (2 at 2.95 and 4 at 3.14 Å) and 2 Ca at 3.05 Å", "Au2": "4 Au (2 at 2.95 and 2 at 3.00 Å), 2 Ca at 3.05 Å and 4 Y at 3.12 Å", "Au3": "4 Au (2 at 3.00 and 2 at 3.01 Å), 2 Y at 3.03 Å and 4 Ca at 3.13 Å", "Au4": "2 Ca at 2.97 Å, 2 Y at 3.00 Å and 6 Au (2 at 3.01 and 4 at 3.14 Å)"}, "shortest_distances_of_other_pairs_Å": {"Ca–Ca": 3.8, "Y–Y": 3.8, "Ca–Y": 3.81}, "lowest_mixture_of_other_formulas": [{"formula": "CaAu2", "space_group": "Imma", "share_of_atoms": 0.5, "formation_energy_eV_per_atom": -0.763, "structure_is_from": "the Materials Project"}, {"formula": "YAu2", "space_group": "I4/mmm", "share_of_atoms": 0.5, "formation_energy_eV_per_atom": -0.919, "structure_is_from": "the Materials Project"}], "energy_above_that_mixture_meV_per_atom": 109}, "notes_on_the_results": {"notes": ["No lower state came from starting with parallel spins."]}, "run_times": {"relaxation_and_ground_state": ["The learned potential PET-MAD, first guess at the structure, which DFT may not use (6 atoms): 13 s on 4 vCPUs (AMD EPYC).", "r²SCAN single point, 5 runs (6 atoms): from 10 s (72 k-points, spin-polarised) to 20 s (270 k-points, spin-polarised, light settings) on 4 vCPUs, summing to 71 s.", "r²SCAN relaxation (6 atoms, 288 k-points, 4 steps): 14 s on 4 vCPUs (AMD EPYC).", "r²SCAN single point with band energies (6 atoms, 320 k-points, bands at 304 k-points): 7 s on 16 vCPUs (AMD EPYC).", "r²SCAN single point with density of states (6 atoms, 162 k-points, 1,296-point k-mesh for the density of states): 22 s on 4 vCPUs (Intel Xeon).", "r²SCAN+SOC single point with density of states (6 atoms, 162 k-points, 1,296-point k-mesh for the density of states): 24 s on 16 vCPUs (AMD EPYC).", "Together these used 16 vCPU-minutes."]}}